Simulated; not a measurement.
{"material": "amorphous Hf₇₉Y₂₁ oxynitride with 8% N", "nominal_atomic_percent": {"Hf": 27.99, "N": 5.17, "O": 59.4, "Y": 7.44}, "how_its_cells_were_made": "The learned potential PET-MAD-S 1.6 cooled 6 melts of about 97 atoms (starting temperature 4100 to 4500 K) at 97 to 270 K/ps, with its pressure corrected to DFT's, to 45% of their starting temperature, and then to 300 K in a few ps. VASP, in r²SCAN+rVV10 without spin, then relaxed each glass's atoms and volume at 0 K. Springs kept the hot anions from pairing. So fast a quench leaves more disorder than a real glass has, and the composition may really crystallise or unmix.", "cell": "Number 1 of 6. One cell's values scatter about the glass's.", "atoms_in_the_cell": {"Hf": 28, "N": 5, "O": 59, "Y": 7}, "structure": {"method": "A learned potential's quench, last relaxed in r²SCAN+rVV10 by our DFT code.", "cubic_cell_side_angstrom": 10.982, "positions_angstrom": {"Hf": [[7.25, 4.67, 6.78], [8.2, 5.72, 10.18], [4.49, 10.53, 8.68], [10.66, 8.9, 10.26], [6.18, 1.09, 6.59], [2.39, 1.12, 6.5], [1.48, 9.77, 3.46], [4.3, 9.37, 1.49], [4.87, 7.5, 7.32], [9.47, 8.13, 4.87], [10.94, 6.03, 8.22], [9.87, 2.9, 6.22], [9.09, 0.25, 3.9], [1.73, 8.47, 6.97], [7.43, 9.85, 10.14], [5.12, 4.73, 9.42], [2.14, 0.67, 0.1], [9.42, 4.6, 3.61], [6.4, 9.2, 4.22], [3.79, 7.12, 4.14], [8.1, 7.82, 7.67], [8.75, 2.23, 1.2], [1.64, 4.77, 5.72], [6.9, 2.48, 3.76], [4.47, 4.01, 5.3], [2.23, 3.16, 8.89], [9.35, 7.77, 1.91], [1.23, 6.7, 2.34]], "N": [[2.68, 3.21, 6.77], [6.35, 0.55, 8.63], [10.94, 8.19, 3.42], [9.08, 2.25, 4.37], [2.59, 10.53, 1.9]], "O": [[2.32, 0.49, 4.52], [10.92, 0.15, 3.1], [0.23, 7.89, 0.86], [10.51, 2.79, 1.83], [5.41, 2.7, 2.42], [5.17, 10.38, 3.0], [1.5, 6.46, 6.85], [4.97, 8.32, 5.38], [1.32, 10.42, 7.12], [10.44, 5.65, 2.15], [8.3, 9.19, 3.27], [8.95, 9.13, 0.42], [0.61, 8.01, 8.72], [0.09, 4.35, 7.03], [10.14, 6.09, 10.17], [5.25, 2.06, 4.99], [7.6, 7.56, 9.63], [6.58, 6.52, 7.03], [9.74, 1.87, 8.01], [2.88, 3.34, 4.13], [4.32, 0.29, 6.74], [8.91, 4.71, 5.6], [8.27, 0.81, 10.76], [5.61, 5.11, 0.37], [2.55, 2.15, 1.64], [0.41, 1.61, 5.94], [2.8, 1.07, 8.71], [0.61, 10.57, 10.42], [7.07, 0.13, 5.06], [3.41, 8.85, 7.89], [1.94, 6.07, 4.09], [5.55, 7.81, 2.9], [8.04, 6.48, 1.06], [1.26, 4.86, 9.28], [2.32, 8.65, 5.03], [1.98, 5.22, 1.2], [4.29, 6.33, 8.8], [6.47, 4.35, 4.76], [8.82, 5.82, 8.04], [4.48, 5.37, 3.28], [10.01, 7.61, 6.72], [3.76, 10.49, 10.6], [3.89, 5.92, 5.87], [3.78, 3.46, 10.09], [7.07, 4.34, 9.0], [7.64, 2.58, 6.8], [8.85, 3.65, 10.75], [6.01, 8.95, 8.23], [7.74, 1.03, 2.49], [7.9, 3.82, 2.43], [5.33, 3.93, 7.21], [5.96, 9.41, 0.3], [7.62, 8.51, 5.77], [9.78, 10.11, 5.45], [1.1, 2.37, 10.34], [0.18, 4.01, 4.48], [8.56, 6.56, 3.68], [2.9, 7.98, 2.4], [9.08, 9.49, 8.69]], "Y": [[0.91, 2.17, 3.49], [3.91, 1.2, 3.16], [7.93, 2.21, 9.11], [6.5, 5.77, 2.44], [3.78, 4.04, 1.52], [0.22, 4.32, 0.23], [10.28, 10.88, 7.41]]}}, "density": {"method": "The volume that VASP's r²SCAN+rVV10 gave after the learned potential's quench.", "known_error": "It was 4% from the measured density (root mean square) in 45 oxide glasses and dense films.", "g_per_cm3": 8.32}, "thermal_conductivity": {"method": "Calculated by the harmonic theory of Allen and Feldman, in r²SCAN+rVV10 without spin, by our plane-wave PAW DFT code. That relaxed the cell's atoms again at its volume, to 0.003 eV/Å, and found its force constants by perturbation theory, at 500 eV and Γ. They were interpolated to 4×4×4 wavevectors, with the long-ranged forces of the Born charges. A mode's diffusivity sums its couplings to the others by the heat flux, and we gave that sum's delta function a Gaussian's standard deviation of 1.1 meV, which is four spacings of the lower half of the modes. The modes have Bose–Einstein statistics, and the structure is frozen at every temperature. Anharmonicity, the long free paths of sound waves, any electrons' heat and a film's interfaces are left out.", "known_error": "It usually reads low, and it failed its check on films. For about 55 bulk oxide glasses at room temperature, it gave a median 0.8 of the measured value, and 0.65 to 1.1 for eight in ten. About a quarter of those were measured as diffusivities, which we multiplied by our own heat capacities. For 19 oxide and nitride films the median was 0.8 too, but that range was 0.5 to 1.6, and it predicted the changes between one laboratory's films no better than assuming none. In–Zn and In–Ga–Zn oxides read 0.45 to 0.75, and no oxide of Hf or Zr could be checked. Other temperatures are nearly unchecked, and the cold values can be much lower still, as Si₃N₄'s was at 100 K.", "cautions": ["Some of these results are doubtful; see the notes after them."], "at_300_k_w_per_m_k": 0.802, "along_x_y_and_z_at_300_k_w_per_m_k": [0.846, 0.785, 0.777], "by_temperature_w_per_m_k": {"100 K": 0.42, "150 K": 0.565, "200 K": 0.672, "250 K": 0.749, "300 K": 0.802, "400 K": 0.869, "500 K": 0.905, "600 K": 0.927}, "notes_on_the_results": {"cautions": ["In this cell, some interpolated modes away from Γ are imaginary, and are left out."]}}, "dielectric_response": {"method": "Perturbation theory in r²SCAN+rVV10 by our DFT code, on a shifted 2×2×2 mesh, with the ions' part from the harmonic modes at Γ. One soft mode can dominate that part in a cell.", "known_error": "These weren't themselves checked against measurements. In 356 oxide cells both constants were a median 2% above those of a method in VASP, whose static constant erred by about 25% against measured oxides. That one was 1.6 to 1.8 times too high for five of nine films with much La or Zr, and only 0.4 to 0.6 of the four highest measured constants, those of Nb₂O₅, SrTa₂O₆, LaLuO₃ and a bismuth borate.", "electronic_dielectric_constant": 4.4, "static_dielectric_constant": 23.0, "mean_born_charges_e": {"Hf": 4.89, "N": -3.13, "O": -2.51, "Y": 3.82}}, "notes_on_the_results": {"remarks": ["1 of the 6 melts showed Bragg peaks at first, and ended amorphous only when cooled again, faster."]}, "run_times": ["r²SCAN+rVV10 relaxation, perturbation theory with a field and Allen–Feldman sums in our DFT code (99 atoms): 782 s on 16 vCPUs (AMD EPYC)."]}